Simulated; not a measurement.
{"formula": "Y4Cu2ZnAl", "space_group": "R-3m", "property": "relaxed structure and formation energy", "method": {"name": "r²SCAN", "program": "dft", "known_error": "On alloys and other crystals with few anions or none in our tests, it missed measured formation enthalpies by 0.05 eV per atom and volumes by 1.5% on average. Its competing phases and elements may have used any of our builds. Put on one zero, their energies agreed within 0.13 meV per atom in nine of ten, but about one magnetic run in fifty ended in another state."}, "notes": ["A learned potential took the relaxation's first steps, and DFT finished it. No distortion of lower symmetry was looked for, except any that an order of spins or orbitals brings, so the crystal may be unstable against one.", "The hull is built from a list of measured and predicted phases of these elements, in the same method. Most of those were relaxed by a learned potential and then loosely by DFT, which in a few left the potential's cell as it was.", "In our tests the cohesive energies of 22 transition metals missed by 0.4 eV per atom on average, and a compound carries its elements' errors in proportion.", "The states at the Fermi level are averaged over about 0.1 eV.", "A label such as Y1 counts that element's sites, in the structure's order.", "The formation energy is relative to hcp Y (ferromagnetic in r²SCAN, unlike the real metal; the moments lower that metal by about 40 meV per Y atom), fcc Cu, hcp Zn and fcc Al.", "Our list of phases has no other structure of this formula, so none was compared."], "values": {"formation_energy_eV_per_atom": -0.296, "energy_above_hull_meV_per_atom": 48, "cohesive_energy_eV_per_atom": 3.96, "band_gap_eV": 0.0, "states_at_fermi_level_per_eV_per_atom": 0.68, "unenhanced_sommerfeld_coefficient_mJ_per_K2_per_mol_of_atoms": 1.59, "density_g_per_cm3": 5.39, "volume_Å3_per_atom": 22.16, "magnetic_order": "none", "dimensions_of_bonding": 3, "is_polar": false, "nearest_neighbours_Å": {"Y–Zn": 3.01, "Y–Cu": 3.02, "Y–Al": 3.09}, "neighbours": {"Y1": "1 Zn at 3.01 Å, 4 Cu (3 at 3.02 and 1 at 3.03 Å), 3 Al at 3.09 Å and 6 Y (3 at 3.54 and 3 at 3.60 Å)", "Y2": "3 Zn at 3.05 Å, 4 Cu (1 at 3.09 and 3 at 3.11 Å), 1 Al at 3.11 Å and 6 Y (3 at 3.48 and 3 at 3.54 Å)", "Cu": "8 Y at 3.02 to 3.11 Å", "Zn": "8 Y (2 at 3.01 and 6 at 3.05 Å) [cube]", "Al": "8 Y (6 at 3.09 and 2 at 3.11 Å)"}, "shortest_distances_of_other_pairs_Å": {"Cu–Al": 3.49, "Cu–Zn": 3.59}, "lowest_mixture_of_other_formulas": [{"formula": "Y2Zn", "space_group": "Pnma", "share_of_atoms": 0.375, "formation_energy_eV_per_atom": -0.273, "structure_is_from": "OQMD"}, {"formula": "YCuAl", "space_group": "P-62m", "share_of_atoms": 0.375, "formation_energy_eV_per_atom": -0.483, "structure_is_from": "the Materials Project"}, {"formula": "YCu", "space_group": "Pnma", "share_of_atoms": 0.25, "formation_energy_eV_per_atom": -0.242, "structure_is_from": "the Materials Project"}], "energy_above_that_mixture_meV_per_atom": 48}, "structure": {"cell": {"a": 5.009, "c": 24.477}, "sites": [["Y", "6c", 0, 0, 0.1228], ["Y", "6c", 0, 0, 0.3729], ["Cu", "6c", 0, 0, 0.2466], ["Zn", "3a", 0, 0, 0], ["Al", "3b", 0, 0, 0.5]], "relaxed_in": "r²SCAN", "before_relaxation": {"source": "a calculated one from the Alexandria database", "space_group": "R-3m", "cell": {"a": 5.027, "c": 24.597}, "sites": [["Y", "6c", 0, 0, 0.1234], ["Y", "6c", 0, 0, 0.3735], ["Cu", "6c", 0, 0, 0.2469], ["Zn", "3a", 0, 0, 0], ["Al", "3b", 0, 0, 0.5]]}}, "notes_on_the_results": {"notes": ["No lower state came from starting with parallel or opposed spins."]}, "run_times": {"relaxation_and_ground_state": ["The learned potential PET-MAD, first guess at the structure, which DFT may not use (8 atoms): 9 s on 4 vCPUs (AMD EPYC).", "r²SCAN single point, 10 runs: from 7 s (8 atoms, 196 k-points, light settings) to 29 s (16 atoms, 98 k-points, spin-polarised, light settings) on 4 vCPUs (AMD EPYC), summing to 2.6 min.", "r²SCAN relaxation (8 atoms, 256 k-points, 5 steps): 9 s on 16 vCPUs (AMD EPYC).", "r²SCAN single point with band energies (8 atoms, 256 k-points, bands at 150 k-points): 9 s on 16 vCPUs (AMD EPYC).", "Together these used 16 vCPU-minutes."]}}